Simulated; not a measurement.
{"formula": "ZrNi9Zn2", "space_group": "R-3m", "property": "Bader charges", "method": {"name": "r²SCAN, with Bader's analysis of the density", "program": "our DFT code", "known_error": "In our tests on over 100 crystals, our DFT code's and VASP's mean charges of an element differed by 0.01 e in the median, and by about 0.3 e at most, in perchlorates, where our DFT code's match a calculation with all the electrons."}, "notes": ["Sites are numbered by element in the order of the structure's list, and are given only where an element's atoms differ by 0.05 e or more.", "A Bader charge is not an oxidation state: in a salt it's usually smaller, and in an alloy it also counts how the atoms share the space.", "Our own script averages the atoms' charges, and gives any maximum of the density on a bond between two like atoms of a non-metal or metalloid to those atoms.", "Electrons between the atoms, as in an electride, count as an atom's unless the density has a maximum there."], "caution": "The crystal's structure or ground state is in some doubt; see the notes after the results.", "structure": {"cell": {"a": 4.685, "c": 22.972}, "sites": [["Zr", "3a", 0, 0, 0], ["Ni", "3b", 0, 0, 0.5], ["Ni", "6c", 0, 0, 0.3344], ["Ni", "18h", 0.1645, 0.8355, 0.248], ["Zn", "6c", 0, 0, 0.144]], "relaxed_in": "r²SCAN", "starting_structure": "a calculated one from the Alexandria database"}, "values": {"mean_charges_e": {"Zr": 1.77, "Ni": -0.29, "Zn": 0.4}, "charges_of_unlike_sites_e": {"Ni1": -0.21, "Ni2": -0.39, "Ni3": -0.26}, "mean_basin_volumes_Å3": {"Zr": 13.3, "Ni": 11.9, "Zn": 12.4}}, "ground_state": {"method": "r²SCAN", "program": "our DFT code", "energy_above_hull_meV_per_atom": 95, "magnetic_order": "ferromagnetic", "kind_of_order_is_decided_in_this_method": false}, "notes_on_the_results": {"notes": ["The remaining notes are on the crystal's structure and ground state.", "Another structure of this formula, one from Alexandria in space group P4/mmm, lies 60 meV per atom below the crystal.", "The magnetic order is undecided, since the lowest states are too close to rank with confidence. DFT often gives a metal weak moments that the real one lacks, so this one's may not be real."]}, "run_times": {"this_property": ["Our DFT code, r²SCAN single point with Bader charges (12 atoms, 784 k-points, spin-polarised): 48 s on 16 vCPUs (Intel Xeon)."]}}